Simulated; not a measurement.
{"series": "Hf in the voids of amorphous conductors", "what_changes": "the host", "about": "These values are gathered from the members' own records, and the series may have further members that aren't given here. A pair of members is compared in the methods that have both. The methods disagree on it if two put it in opposite orders, each by more than any stated margin, and it's otherwise too close to tell if one is within that margin. Signs are counted likewise. A percentage is null where the mean size is within the margin. Agreement between methods doesn't show that they're right.", "quantities": [{"quantity": "the mean solution energy of an extra atom that was put into a void, against its element, in eV", "methods_and_checks": [{"for": ["amorphous Al₆₀Ti₄₀", "amorphous Co₅₀Ta₅₀", "amorphous Co₅₀Ti₅₀", "amorphous Co₅₀Zr₅₀", "amorphous Co₅₅W₄₅", "amorphous Cu₅₀Ta₅₀", "amorphous Cu₅₀Zr₅₀", "amorphous Ir₄₅Ta₅₅", "amorphous Ni₅₀Ta₅₀", "amorphous Ni₅₀Zr₅₀", "amorphous Ni₅₅W₄₅", "amorphous Ni₆₀Nb₄₀", "amorphous Ru₅₀Ta₅₀", "amorphous Ru₅₀Ti₅₀", "amorphous Ru₅₀Zr₅₀", "amorphous Ru₇₀Ta₃₀", "amorphous Ti₆₀Ni₄₀"], "about": "Plane-wave PAW DFT, on paths that a learned potential proposed, in cells of 100 to 120 atoms that learned potentials quenched. The other methods are single points on them, and PBEsol's and RPBE's are scaled to their own volumes. This missed its check. In 16 scored cases in glasses of metals alone, the main method's mean barrier was on average 48% from the measured activation energy of diffusion (Hahn et al., 1987; Dörner and Mehrer, 1991; Sharma et al., 1994; Faupel et al., 2003; Rigoni et al., 2024), and too low in all, where our mark was 20%. So these single hops' barriers and rates shouldn't be taken for those of long-range diffusion. Changes between guests in one glass were off by a mean of 0.18 eV, or 65% of their measured size, and 8 of the 8 over 0.3 eV had the right sign. Ag's mean barrier in CuZr was 32% over a doubtful measurement that we had set aside beforehand. No solution energy was checked. Sites differ, so in nitrides and carbides a case's mean solution energy has a standard error of about 0.24 eV (34% of its typical size), and its mean barrier one of 0.23 eV (18%). In other hosts those are 0.16 eV (26%) and 0.18 eV (16%)."}, {"for": ["amorphous Co₂₀Fe₆₀B₂₀", "amorphous Co₆₉W₁₄P₁₇", "amorphous Ni₈₀P₂₀", "amorphous Pd₈₀Si₂₀", "amorphous Ru₇₂B₂₈", "amorphous Ru₈₀P₂₀"], "about": "Plane-wave PAW DFT, on paths that a learned potential proposed, in cells of 100 to 120 atoms that learned potentials quenched. The other methods are single points on them, and PBEsol's and RPBE's are scaled to their own volumes. This missed its check. In 16 scored cases in Pd–Cu–Si and Fe–Ni–B glasses, the main method's mean barrier was on average 58% from the measured activation energy of diffusion (as tabulated by Faupel et al., Rev. Mod. Phys., 2003), and too low in all, where our mark was 25%. So these single hops' barriers and rates shouldn't be taken for those of long-range diffusion. Changes between guests in one glass were off by a mean of 0.84 eV, or 95% of their measured size, and 29 of the 45 over 0.3 eV had the right sign. No solution energy was checked. Sites differ, so in nitrides and carbides a case's mean solution energy has a standard error of about 0.24 eV (34% of its typical size), and its mean barrier one of 0.23 eV (18%). In other hosts those are 0.16 eV (26%) and 0.18 eV (16%)."}, {"for": ["amorphous Hf₄₁Si₁₁N₄₈", "amorphous MoN", "amorphous Mo₃₆Si₁₈N₄₆", "amorphous NbN", "amorphous Ru₃₇Ta₃₇N₂₆", "amorphous Ru₄₆W₂₈N₂₆", "amorphous TaB₂", "amorphous TaC", "amorphous TaN", "amorphous Ta₂N", "amorphous Ta₃₆Si₁₄N₅₀", "amorphous Ta₃₉Al₁₄N₄₇", "amorphous Ta₄N", "amorphous Ta₄N₅", "amorphous Ta₄₀W₃₅Si₂₅", "amorphous Ta₅₀C₂₅N₂₅", "amorphous Ta₅₀N₃₂O₁₈", "amorphous Ta₅₀Si₂₀N₃₀", "amorphous Ta₇₅Si₂₅", "amorphous TiB₂", "amorphous TiN", "amorphous TiSi", "amorphous Ti₃₅Al₁₅N₅₀", "amorphous Ti₃₅Si₂₂N₄₃", "amorphous Ti₃₇Al₂₇C₃₆", "amorphous Ti₃₈B₂₅N₃₇", "amorphous Ti₄₂C₁₇N₄₁", "amorphous Ti₄₂Si₈N₅₀", "amorphous Ti₄₇N₃₃O₂₀", "amorphous VN", "amorphous WN", "amorphous WSi₂", "amorphous W₂C", "amorphous W₂N", "amorphous W₃₆Si₁₄N₅₀", "amorphous W₃₉Si₂₃N₃₈", "amorphous W₄N", "amorphous W₅₀Si₂₀N₃₀", "amorphous W₆₄B₂₀N₁₆", "amorphous ZrB₂", "amorphous Zr₄₁Si₁₁N₄₈"], "about": "Plane-wave PAW DFT, on paths that a learned potential proposed, in cells of 100 to 120 atoms that learned potentials quenched. The other methods are single points on them, and PBEsol's and RPBE's are scaled to their own volumes. This missed its check. It rests on three loose measurements of Cu's activation energy, with a mark of 25% on average. The last probably includes the energy of solution, and our mean top over the element is 58% under it. We found no value that we could use for amorphous Ta–N, Ta–Si–N, Ti–Si–N, W–N or a carbide. In 32 scored cases in metallic glasses the same barrier was on average 53% off, and too low in all. So these single hops' barriers and rates shouldn't be taken for those of long-range diffusion. No solution energy was checked. Sites differ, so in nitrides and carbides a case's mean solution energy has a standard error of about 0.24 eV (34% of its typical size), and its mean barrier one of 0.23 eV (18%). In other hosts those are 0.16 eV (26%) and 0.18 eV (16%)."}], "members": [{"member": "amorphous Al₆₀Ti₄₀"}, {"member": "amorphous Co₂₀Fe₆₀B₂₀"}, {"member": "amorphous Co₅₀Ta₅₀"}, {"member": "amorphous Co₅₀Ti₅₀"}, {"member": "amorphous Co₅₀Zr₅₀"}, {"member": "amorphous Co₅₅W₄₅"}, {"member": "amorphous Co₆₉W₁₄P₁₇"}, {"member": "amorphous Cu₅₀Ta₅₀", "note": "In 4 of 6 places it took a host atom's site. Its record has doubts on 1 of 6 places.", "PBEsol": 0.33, "RPBE": 0.42}, {"member": "amorphous Cu₅₀Zr₅₀", "note": "In 5 of 6 places it took a host atom's site. Its record has doubts on 1 of 6 places.", "PBEsol": 0.77, "RPBE": 0.74}, {"member": "amorphous Hf₄₁Si₁₁N₄₈", "note": "In 1 of 6 places it took a host atom's site.", "r²SCAN": 0.07, "PBEsol": -0.43, "RPBE": 0.21}, {"member": "amorphous Ir₄₅Ta₅₅", "note": "In 1 of 6 places it took a host atom's site.", "r²SCAN": 0.33, "PBEsol": 0.2, "RPBE": 0.36}, {"member": "amorphous MoN"}, {"member": "amorphous Mo₃₆Si₁₈N₄₆"}, {"member": "amorphous NbN", "note": "In 2 of 6 places it took a host atom's site. Its record has doubts on 3 of 6 places.", "r²SCAN": -1.63, "PBEsol": -1.8, "RPBE": -1.28}, {"member": "amorphous Ni₅₀Ta₅₀", "note": "In 5 of 6 places it took a host atom's site.", "r²SCAN": 0.27, "PBEsol": 0.18, "RPBE": 0.2}, {"member": "amorphous Ni₅₀Zr₅₀", "note": "In 5 of 6 places it took a host atom's site. Its record has doubts on 1 of 6 places.", "r²SCAN": 0.27, "PBEsol": 0.27, "RPBE": 0.31}, {"member": "amorphous Ni₅₅W₄₅", "note": "In 6 of 6 places it took a host atom's site.", "r²SCAN": -0.44, "PBEsol": -0.45, "RPBE": -0.41}, {"member": "amorphous Ni₆₀Nb₄₀", "note": "In 6 of 6 places it took a host atom's site.", "r²SCAN": 0.66, "RPBE": 0.55}, {"member": "amorphous Ni₈₀P₂₀"}, {"member": "amorphous Pd₈₀Si₂₀", "note": "In 3 of 6 places it took a host atom's site. Its record has doubts on 1 of 6 places.", "r²SCAN": -1.56, "RPBE": -1.52}, {"member": "amorphous Ru₃₇Ta₃₇N₂₆", "note": "In 1 of 6 places it took a host atom's site. Its record has doubts on 1 of 6 places.", "PBEsol": -1.11, "RPBE": -0.7}, {"member": "amorphous Ru₄₆W₂₈N₂₆", "note": "Its record has doubts on 1 of 6 places.", "r²SCAN": -2.21, "PBEsol": -2.19, "RPBE": -1.7}, {"member": "amorphous Ru₅₀Ta₅₀", "note": "In 2 of 6 places it took a host atom's site. Its record has doubts on 1 of 6 places.", "r²SCAN": 0.14, "PBEsol": 0.05, "RPBE": 0.14}, {"member": "amorphous Ru₅₀Ti₅₀", "note": "In 4 of 6 places it took a host atom's site.", "PBEsol": -0.38, "RPBE": -0.34}, {"member": "amorphous Ru₅₀Zr₅₀", "note": "In 2 of 6 places it took a host atom's site.", "r²SCAN": -0.33, "PBEsol": -0.41, "RPBE": -0.3}, {"member": "amorphous Ru₇₀Ta₃₀", "note": "In 3 of 6 places it took a host atom's site.", "PBEsol": -0.57, "RPBE": -0.56}, {"member": "amorphous Ru₇₂B₂₈", "note": "In 3 of 6 places it took a host atom's site.", "PBEsol": -0.61, "RPBE": -0.6}, {"member": "amorphous Ru₈₀P₂₀", "note": "In 4 of 6 places it took a host atom's site. Its record has doubts on 2 of 6 places.", "PBEsol": -1.13, "RPBE": -1.07}, {"member": "amorphous TaB₂", "note": "In 1 of 6 places it took a host atom's site. Its record has doubts on 3 of 6 places.", "PBEsol": -0.85, "RPBE": -0.55}, {"member": "amorphous TaC", "note": "In 1 of 6 places it took a host atom's site. Its record has doubts on 2 of 6 places.", "r²SCAN": -1.89, "PBEsol": -2.35, "RPBE": -1.73}, {"member": "amorphous TaN", "note": "In 1 of 6 places it took a host atom's site. Its record has doubts on 1 of 6 places.", "r²SCAN": -0.9, "PBEsol": -1.39, "RPBE": -0.58}, {"member": "amorphous Ta₂N", "note": "In 2 of 6 places it took a host atom's site. Its record has doubts on 3 of 6 places.", "r²SCAN": -0.68, "PBEsol": -0.85}, {"member": "amorphous Ta₃₆Si₁₄N₅₀", "note": "Its record has doubts on 2 of 6 places.", "r²SCAN": -2.09, "PBEsol": -2.28, "RPBE": -1.66}, {"member": "amorphous Ta₃₉Al₁₄N₄₇", "note": "In 1 of 6 places it took a host atom's site. Its record has doubts on 1 of 6 places.", "r²SCAN": -0.12, "PBEsol": -0.51, "RPBE": 0.05}, {"member": "amorphous Ta₄N", "note": "In 1 of 6 places it took a host atom's site.", "r²SCAN": 0.03, "PBEsol": -0.02, "RPBE": 0.14}, {"member": "amorphous Ta₄N₅", "note": "Its record has doubts on 3 of 6 places.", "PBEsol": -1.66}, {"member": "amorphous Ta₄₀W₃₅Si₂₅", "note": "In 2 of 6 places it took a host atom's site. Its record has doubts on 1 of 6 places.", "r²SCAN": 1.41}, {"member": "amorphous Ta₅₀C₂₅N₂₅", "note": "In 1 of 6 places it took a host atom's site. Its record has doubts on 1 of 6 places.", "r²SCAN": -1.02, "PBEsol": -1.42, "RPBE": -0.87}, {"member": "amorphous Ta₅₀N₃₂O₁₈", "note": "Its record has doubts on 1 of 6 places.", "r²SCAN": -1.38}, {"member": "amorphous Ta₅₀Si₂₀N₃₀", "note": "In 1 of 6 places it took a host atom's site. Its record has doubts on 2 of 6 places.", "r²SCAN": -0.88, "PBEsol": -0.98, "RPBE": -0.67}, {"member": "amorphous Ta₇₅Si₂₅", "note": "In 4 of 6 places it took a host atom's site.", "r²SCAN": 1.7, "PBEsol": 1.62, "RPBE": 1.61}, {"member": "amorphous TiB₂", "note": "In 2 of 6 places it took a host atom's site. Its record has doubts on 4 of 6 places.", "PBEsol": -1.4, "RPBE": -1.0}, {"member": "amorphous TiN", "note": "In 1 of 4 places it took a host atom's site. Its record has doubts on 1 of 4 places.", "RPBE": -0.5}, {"member": "amorphous TiSi", "note": "In 2 of 6 places it took a host atom's site.", "r²SCAN": -0.29, "PBEsol": -0.2, "RPBE": -0.23}, {"member": "amorphous Ti₃₅Al₁₅N₅₀", "note": "Its record has doubts on 2 of 6 places.", "PBEsol": -1.79, "RPBE": -1.04}, {"member": "amorphous Ti₃₅Si₂₂N₄₃"}, {"member": "amorphous Ti₃₇Al₂₇C₃₆"}, {"member": "amorphous Ti₃₈B₂₅N₃₇", "note": "In 1 of 6 places it took a host atom's site. Its record has doubts on 1 of 6 places.", "r²SCAN": -1.47, "PBEsol": -1.91, "RPBE": -1.24}, {"member": "amorphous Ti₄₂C₁₇N₄₁", "note": "In 1 of 6 places it took a host atom's site.", "r²SCAN": -1.92, "PBEsol": -2.42, "RPBE": -1.58}, {"member": "amorphous Ti₄₂Si₈N₅₀", "note": "Its record has doubts on 2 of 6 places.", "r²SCAN": -1.42, "PBEsol": -1.91, "RPBE": -1.09}, {"member": "amorphous Ti₄₇N₃₃O₂₀", "note": "5 of 6 places gave a value.", "r²SCAN": -0.78, "PBEsol": -1.28, "RPBE": -0.33}, {"member": "amorphous Ti₆₀Ni₄₀"}, {"member": "amorphous VN"}, {"member": "amorphous WN", "note": "Its record has doubts on 1 of 6 places.", "r²SCAN": -2.34, "PBEsol": -2.62, "RPBE": -1.83}, {"member": "amorphous WSi₂", "note": "In 2 of 6 places it took a host atom's site.", "r²SCAN": -1.23, "RPBE": -1.11}, {"member": "amorphous W₂C", "note": "In 4 of 6 places it took a host atom's site. Its record has doubts on 3 of 6 places.", "PBEsol": -0.21, "RPBE": -0.04}, {"member": "amorphous W₂N", "note": "In 1 of 6 places it took a host atom's site. Its record has doubts on 1 of 6 places.", "PBEsol": -1.55, "RPBE": -1.1}, {"member": "amorphous W₃₆Si₁₄N₅₀", "note": "Its record has doubts on 1 of 6 places.", "r²SCAN": -2.79, "PBEsol": -2.74, "RPBE": -2.08}, {"member": "amorphous W₃₉Si₂₃N₃₈", "note": "Its record has doubts on 4 of 6 places.", "r²SCAN": -2.05, "PBEsol": -2.22, "RPBE": -1.58}, {"member": "amorphous W₄N", "note": "In 2 of 6 places it took a host atom's site. Its record has doubts on 1 of 6 places.", "r²SCAN": -0.14, "PBEsol": -0.3, "RPBE": -0.03}, {"member": "amorphous W₅₀Si₂₀N₃₀", "note": "In 1 of 6 places it took a host atom's site. Its record has doubts on 2 of 6 places.", "r²SCAN": -1.92, "PBEsol": -2.0, "RPBE": -1.62}, {"member": "amorphous W₆₄B₂₀N₁₆", "note": "In 3 of 6 places it took a host atom's site.", "RPBE": -0.71}, {"member": "amorphous ZrB₂", "note": "In 3 of 6 places it took a host atom's site. Its record has doubts on 1 of 6 places.", "r²SCAN": 0.02, "PBEsol": -0.03, "RPBE": 0.1}, {"member": "amorphous Zr₄₁Si₁₁N₄₈", "note": "Its record has doubts on 1 of 6 places.", "RPBE": -0.58}]}, {"quantity": "the mean barrier of the lowest single hop that was found from where it came to rest, in eV", "methods_and_checks": [{"for": ["amorphous Al₆₀Ti₄₀", "amorphous Co₅₀Ta₅₀", "amorphous Co₅₀Ti₅₀", "amorphous Co₅₀Zr₅₀", "amorphous Co₅₅W₄₅", "amorphous Cu₅₀Ta₅₀", "amorphous Cu₅₀Zr₅₀", "amorphous Ir₄₅Ta₅₅", "amorphous Ni₅₀Ta₅₀", "amorphous Ni₅₀Zr₅₀", "amorphous Ni₅₅W₄₅", "amorphous Ni₆₀Nb₄₀", "amorphous Ru₅₀Ta₅₀", "amorphous Ru₅₀Ti₅₀", "amorphous Ru₅₀Zr₅₀", "amorphous Ru₇₀Ta₃₀", "amorphous Ti₆₀Ni₄₀"], "about": "Plane-wave PAW DFT, on paths that a learned potential proposed, in cells of 100 to 120 atoms that learned potentials quenched. The other methods are single points on them, and PBEsol's and RPBE's are scaled to their own volumes. This missed its check. In 16 scored cases in glasses of metals alone, the main method's mean barrier was on average 48% from the measured activation energy of diffusion (Hahn et al., 1987; Dörner and Mehrer, 1991; Sharma et al., 1994; Faupel et al., 2003; Rigoni et al., 2024), and too low in all, where our mark was 20%. So these single hops' barriers and rates shouldn't be taken for those of long-range diffusion. Changes between guests in one glass were off by a mean of 0.18 eV, or 65% of their measured size, and 8 of the 8 over 0.3 eV had the right sign. Ag's mean barrier in CuZr was 32% over a doubtful measurement that we had set aside beforehand. No solution energy was checked. Sites differ, so in nitrides and carbides a case's mean solution energy has a standard error of about 0.24 eV (34% of its typical size), and its mean barrier one of 0.23 eV (18%). In other hosts those are 0.16 eV (26%) and 0.18 eV (16%)."}, {"for": ["amorphous Co₂₀Fe₆₀B₂₀", "amorphous Co₆₉W₁₄P₁₇", "amorphous Ni₈₀P₂₀", "amorphous Pd₈₀Si₂₀", "amorphous Ru₇₂B₂₈", "amorphous Ru₈₀P₂₀"], "about": "Plane-wave PAW DFT, on paths that a learned potential proposed, in cells of 100 to 120 atoms that learned potentials quenched. The other methods are single points on them, and PBEsol's and RPBE's are scaled to their own volumes. This missed its check. In 16 scored cases in Pd–Cu–Si and Fe–Ni–B glasses, the main method's mean barrier was on average 58% from the measured activation energy of diffusion (as tabulated by Faupel et al., Rev. Mod. Phys., 2003), and too low in all, where our mark was 25%. So these single hops' barriers and rates shouldn't be taken for those of long-range diffusion. Changes between guests in one glass were off by a mean of 0.84 eV, or 95% of their measured size, and 29 of the 45 over 0.3 eV had the right sign. No solution energy was checked. Sites differ, so in nitrides and carbides a case's mean solution energy has a standard error of about 0.24 eV (34% of its typical size), and its mean barrier one of 0.23 eV (18%). In other hosts those are 0.16 eV (26%) and 0.18 eV (16%)."}, {"for": ["amorphous Hf₄₁Si₁₁N₄₈", "amorphous MoN", "amorphous Mo₃₆Si₁₈N₄₆", "amorphous NbN", "amorphous Ru₃₇Ta₃₇N₂₆", "amorphous Ru₄₆W₂₈N₂₆", "amorphous TaB₂", "amorphous TaC", "amorphous TaN", "amorphous Ta₂N", "amorphous Ta₃₆Si₁₄N₅₀", "amorphous Ta₃₉Al₁₄N₄₇", "amorphous Ta₄N", "amorphous Ta₄N₅", "amorphous Ta₄₀W₃₅Si₂₅", "amorphous Ta₅₀C₂₅N₂₅", "amorphous Ta₅₀N₃₂O₁₈", "amorphous Ta₅₀Si₂₀N₃₀", "amorphous Ta₇₅Si₂₅", "amorphous TiB₂", "amorphous TiN", "amorphous TiSi", "amorphous Ti₃₅Al₁₅N₅₀", "amorphous Ti₃₅Si₂₂N₄₃", "amorphous Ti₃₇Al₂₇C₃₆", "amorphous Ti₃₈B₂₅N₃₇", "amorphous Ti₄₂C₁₇N₄₁", "amorphous Ti₄₂Si₈N₅₀", "amorphous Ti₄₇N₃₃O₂₀", "amorphous VN", "amorphous WN", "amorphous WSi₂", "amorphous W₂C", "amorphous W₂N", "amorphous W₃₆Si₁₄N₅₀", "amorphous W₃₉Si₂₃N₃₈", "amorphous W₄N", "amorphous W₅₀Si₂₀N₃₀", "amorphous W₆₄B₂₀N₁₆", "amorphous ZrB₂", "amorphous Zr₄₁Si₁₁N₄₈"], "about": "Plane-wave PAW DFT, on paths that a learned potential proposed, in cells of 100 to 120 atoms that learned potentials quenched. The other methods are single points on them, and PBEsol's and RPBE's are scaled to their own volumes. This missed its check. It rests on three loose measurements of Cu's activation energy, with a mark of 25% on average. The last probably includes the energy of solution, and our mean top over the element is 58% under it. We found no value that we could use for amorphous Ta–N, Ta–Si–N, Ti–Si–N, W–N or a carbide. In 32 scored cases in metallic glasses the same barrier was on average 53% off, and too low in all. So these single hops' barriers and rates shouldn't be taken for those of long-range diffusion. No solution energy was checked. Sites differ, so in nitrides and carbides a case's mean solution energy has a standard error of about 0.24 eV (34% of its typical size), and its mean barrier one of 0.23 eV (18%). In other hosts those are 0.16 eV (26%) and 0.18 eV (16%)."}], "members": [{"member": "amorphous Al₆₀Ti₄₀"}, {"member": "amorphous Co₂₀Fe₆₀B₂₀"}, {"member": "amorphous Co₅₀Ta₅₀"}, {"member": "amorphous Co₅₀Ti₅₀"}, {"member": "amorphous Co₅₀Zr₅₀"}, {"member": "amorphous Co₅₅W₄₅"}, {"member": "amorphous Co₆₉W₁₄P₁₇"}, {"member": "amorphous Cu₅₀Ta₅₀", "note": "In 4 of 6 places it took a host atom's site. Its record has doubts on 1 of 6 places.", "r²SCAN": 1.39, "RPBE": 1.21}, {"member": "amorphous Cu₅₀Zr₅₀", "note": "In 5 of 6 places it took a host atom's site. Its record has doubts on 1 of 6 places.", "r²SCAN": 0.98}, {"member": "amorphous Hf₄₁Si₁₁N₄₈", "note": "In 1 of 6 places it took a host atom's site.", "r²SCAN": 1.4, "PBEsol": 1.33, "RPBE": 1.27}, {"member": "amorphous Ir₄₅Ta₅₅", "note": "In 1 of 6 places it took a host atom's site.", "r²SCAN": 1.54, "PBEsol": 1.36, "RPBE": 1.39}, {"member": "amorphous MoN", "note": "In 3 of 6 places it took a host atom's site.", "r²SCAN": 1.78, "PBEsol": 1.62, "RPBE": 1.52}, {"member": "amorphous Mo₃₆Si₁₈N₄₆"}, {"member": "amorphous NbN", "note": "In 2 of 6 places it took a host atom's site. Its record has doubts on 3 of 6 places.", "r²SCAN": 2.23, "PBEsol": 2.14}, {"member": "amorphous Ni₅₀Ta₅₀", "note": "In 5 of 6 places it took a host atom's site.", "PBEsol": 1.69, "RPBE": 1.55}, {"member": "amorphous Ni₅₀Zr₅₀", "note": "In 5 of 6 places it took a host atom's site. Its record has doubts on 1 of 6 places.", "r²SCAN": 1.13, "PBEsol": 1.11, "RPBE": 1.02}, {"member": "amorphous Ni₅₅W₄₅", "note": "In 6 of 6 places it took a host atom's site.", "r²SCAN": 2.73, "PBEsol": 2.76, "RPBE": 2.51}, {"member": "amorphous Ni₆₀Nb₄₀", "note": "In 6 of 6 places it took a host atom's site.", "r²SCAN": 1.79, "PBEsol": 1.84, "RPBE": 1.69}, {"member": "amorphous Ni₈₀P₂₀"}, {"member": "amorphous Pd₈₀Si₂₀", "note": "In 3 of 6 places it took a host atom's site. Its record has doubts on 1 of 6 places.", "r²SCAN": 0.91, "PBEsol": 1.11, "RPBE": 0.83}, {"member": "amorphous Ru₃₇Ta₃₇N₂₆", "note": "In 1 of 6 places it took a host atom's site. Its record has doubts on 1 of 6 places.", "r²SCAN": 1.99, "RPBE": 1.74}, {"member": "amorphous Ru₄₆W₂₈N₂₆", "note": "Its record has doubts on 1 of 6 places.", "r²SCAN": 1.72, "PBEsol": 1.76, "RPBE": 1.54}, {"member": "amorphous Ru₅₀Ta₅₀", "note": "In 2 of 6 places it took a host atom's site. Its record has doubts on 1 of 6 places.", "r²SCAN": 1.83, "PBEsol": 1.88, "RPBE": 1.72}, {"member": "amorphous Ru₅₀Ti₅₀", "note": "In 4 of 6 places it took a host atom's site.", "r²SCAN": 1.27, "PBEsol": 1.14, "RPBE": 1.13}, {"member": "amorphous Ru₅₀Zr₅₀", "note": "In 2 of 6 places it took a host atom's site.", "r²SCAN": 1.33, "PBEsol": 1.39, "RPBE": 1.28}, {"member": "amorphous Ru₇₀Ta₃₀", "note": "In 3 of 6 places it took a host atom's site.", "r²SCAN": 2.13, "PBEsol": 2.14}, {"member": "amorphous Ru₇₂B₂₈", "note": "In 3 of 6 places it took a host atom's site.", "r²SCAN": 1.89, "PBEsol": 2.04, "RPBE": 1.85}, {"member": "amorphous Ru₈₀P₂₀", "note": "In 4 of 6 places it took a host atom's site. Its record has doubts on 2 of 6 places.", "r²SCAN": 1.97, "PBEsol": 2.08, "RPBE": 1.87}, {"member": "amorphous TaB₂", "note": "In 1 of 6 places it took a host atom's site. Its record has doubts on 3 of 6 places.", "r²SCAN": 3.22, "PBEsol": 3.19, "RPBE": 3.03}, {"member": "amorphous TaC", "note": "In 1 of 6 places it took a host atom's site. Its record has doubts on 2 of 6 places.", "PBEsol": 1.93, "RPBE": 1.81}, {"member": "amorphous TaN", "note": "In 1 of 6 places it took a host atom's site. Its record has doubts on 1 of 6 places.", "r²SCAN": 2.27, "PBEsol": 2.26, "RPBE": 1.98}, {"member": "amorphous Ta₂N", "note": "In 2 of 6 places it took a host atom's site. Its record has doubts on 3 of 6 places.", "r²SCAN": 2.37, "PBEsol": 2.47, "RPBE": 2.15}, {"member": "amorphous Ta₃₆Si₁₄N₅₀", "note": "Its record has doubts on 2 of 6 places.", "PBEsol": 2.73, "RPBE": 2.55}, {"member": "amorphous Ta₃₉Al₁₄N₄₇", "note": "5 of 6 places gave a value. In 1 of 6 places it took a host atom's site. Its record has doubts on 1 of 6 places.", "r²SCAN": 2.35, "PBEsol": 2.17, "RPBE": 2.0}, {"member": "amorphous Ta₄N", "note": "In 1 of 6 places it took a host atom's site.", "r²SCAN": 2.44, "PBEsol": 2.36, "RPBE": 2.26}, {"member": "amorphous Ta₄N₅", "note": "Its record has doubts on 3 of 6 places.", "r²SCAN": 1.46, "PBEsol": 1.5, "RPBE": 1.33}, {"member": "amorphous Ta₄₀W₃₅Si₂₅", "note": "In 2 of 6 places it took a host atom's site. Its record has doubts on 1 of 6 places.", "r²SCAN": 1.52, "PBEsol": 1.49, "RPBE": 1.47}, {"member": "amorphous Ta₅₀C₂₅N₂₅", "note": "In 1 of 6 places it took a host atom's site. Its record has doubts on 1 of 6 places.", "r²SCAN": 2.59, "PBEsol": 2.5, "RPBE": 2.32}, {"member": "amorphous Ta₅₀N₃₂O₁₈", "note": "Its record has doubts on 1 of 6 places.", "r²SCAN": 0.96, "PBEsol": 0.95}, {"member": "amorphous Ta₅₀Si₂₀N₃₀", "note": "In 1 of 6 places it took a host atom's site. Its record has doubts on 2 of 6 places.", "r²SCAN": 2.17, "PBEsol": 2.2, "RPBE": 2.05}, {"member": "amorphous Ta₇₅Si₂₅", "note": "In 4 of 6 places it took a host atom's site.", "r²SCAN": 1.73, "PBEsol": 1.58}, {"member": "amorphous TiB₂", "note": "5 of 6 places gave a value. In 2 of 6 places it took a host atom's site. Its record has doubts on 4 of 6 places.", "r²SCAN": 2.27, "PBEsol": 2.35, "RPBE": 2.16}, {"member": "amorphous TiN", "note": "3 of 4 places gave a value. In 1 of 4 places it took a host atom's site. Its record has doubts on 1 of 4 places.", "r²SCAN": 1.76, "PBEsol": 1.6, "RPBE": 1.5}, {"member": "amorphous TiSi", "note": "In 2 of 6 places it took a host atom's site.", "r²SCAN": 2.1, "PBEsol": 2.06, "RPBE": 1.94}, {"member": "amorphous Ti₃₅Al₁₅N₅₀", "note": "Its record has doubts on 2 of 6 places.", "r²SCAN": 1.96, "PBEsol": 1.86, "RPBE": 1.79}, {"member": "amorphous Ti₃₅Si₂₂N₄₃"}, {"member": "amorphous Ti₃₇Al₂₇C₃₆", "note": "In 3 of 6 places it took a host atom's site. Its record has doubts on 1 of 6 places.", "r²SCAN": 1.7, "PBEsol": 1.61, "RPBE": 1.53}, {"member": "amorphous Ti₃₈B₂₅N₃₇", "note": "In 1 of 6 places it took a host atom's site. Its record has doubts on 1 of 6 places.", "PBEsol": 1.97, "RPBE": 1.85}, {"member": "amorphous Ti₄₂C₁₇N₄₁", "note": "In 1 of 6 places it took a host atom's site.", "r²SCAN": 1.59, "PBEsol": 1.53, "RPBE": 1.48}, {"member": "amorphous Ti₄₂Si₈N₅₀", "note": "5 of 6 places gave a value. Its record has doubts on 2 of 6 places.", "r²SCAN": 1.85, "PBEsol": 1.68, "RPBE": 1.7}, {"member": "amorphous Ti₄₇N₃₃O₂₀", "note": "5 of 6 places gave a value.", "r²SCAN": 1.53, "PBEsol": 1.52, "RPBE": 1.33}, {"member": "amorphous Ti₆₀Ni₄₀"}, {"member": "amorphous VN"}, {"member": "amorphous WN", "note": "Its record has doubts on 1 of 6 places.", "r²SCAN": 1.82, "RPBE": 1.62}, {"member": "amorphous WSi₂", "note": "In 2 of 6 places it took a host atom's site.", "r²SCAN": 1.54, "PBEsol": 1.55, "RPBE": 1.41}, {"member": "amorphous W₂C", "note": "In 4 of 6 places it took a host atom's site. Its record has doubts on 3 of 6 places.", "r²SCAN": 3.47, "PBEsol": 3.54, "RPBE": 3.28}, {"member": "amorphous W₂N", "note": "In 1 of 6 places it took a host atom's site. Its record has doubts on 1 of 6 places.", "r²SCAN": 2.26, "PBEsol": 2.34, "RPBE": 1.94}, {"member": "amorphous W₃₆Si₁₄N₅₀", "note": "Its record has doubts on 1 of 6 places.", "r²SCAN": 1.96, "PBEsol": 1.96, "RPBE": 1.86}, {"member": "amorphous W₃₉Si₂₃N₃₈", "note": "Its record has doubts on 4 of 6 places.", "r²SCAN": 2.0, "RPBE": 1.77}, {"member": "amorphous W₄N", "note": "In 2 of 6 places it took a host atom's site. Its record has doubts on 1 of 6 places.", "r²SCAN": 3.19, "PBEsol": 3.2, "RPBE": 2.93}, {"member": "amorphous W₅₀Si₂₀N₃₀", "note": "In 1 of 6 places it took a host atom's site. Its record has doubts on 2 of 6 places.", "PBEsol": 1.94, "RPBE": 1.99}, {"member": "amorphous W₆₄B₂₀N₁₆", "note": "In 3 of 6 places it took a host atom's site.", "r²SCAN": 2.9, "RPBE": 2.71}, {"member": "amorphous ZrB₂", "note": "In 3 of 6 places it took a host atom's site. Its record has doubts on 1 of 6 places.", "PBEsol": 3.81, "RPBE": 3.56}, {"member": "amorphous Zr₄₁Si₁₁N₄₈", "note": "Its record has doubts on 1 of 6 places.", "r²SCAN": 1.51, "RPBE": 1.35}]}, {"quantity": "the mean energy at that hop's top, against the guest's element, in eV", "methods_and_checks": [{"for": ["amorphous Al₆₀Ti₄₀", "amorphous Co₅₀Ta₅₀", "amorphous Co₅₀Ti₅₀", "amorphous Co₅₀Zr₅₀", "amorphous Co₅₅W₄₅", "amorphous Cu₅₀Ta₅₀", "amorphous Cu₅₀Zr₅₀", "amorphous Ir₄₅Ta₅₅", "amorphous Ni₅₀Ta₅₀", "amorphous Ni₅₀Zr₅₀", "amorphous Ni₅₅W₄₅", "amorphous Ni₆₀Nb₄₀", "amorphous Ru₅₀Ta₅₀", "amorphous Ru₅₀Ti₅₀", "amorphous Ru₅₀Zr₅₀", "amorphous Ru₇₀Ta₃₀", "amorphous Ti₆₀Ni₄₀"], "about": "Plane-wave PAW DFT, on paths that a learned potential proposed, in cells of 100 to 120 atoms that learned potentials quenched. The other methods are single points on them, and PBEsol's and RPBE's are scaled to their own volumes. This missed its check. In 16 scored cases in glasses of metals alone, the main method's mean barrier was on average 48% from the measured activation energy of diffusion (Hahn et al., 1987; Dörner and Mehrer, 1991; Sharma et al., 1994; Faupel et al., 2003; Rigoni et al., 2024), and too low in all, where our mark was 20%. So these single hops' barriers and rates shouldn't be taken for those of long-range diffusion. Changes between guests in one glass were off by a mean of 0.18 eV, or 65% of their measured size, and 8 of the 8 over 0.3 eV had the right sign. Ag's mean barrier in CuZr was 32% over a doubtful measurement that we had set aside beforehand. No solution energy was checked. Sites differ, so in nitrides and carbides a case's mean solution energy has a standard error of about 0.24 eV (34% of its typical size), and its mean barrier one of 0.23 eV (18%). In other hosts those are 0.16 eV (26%) and 0.18 eV (16%)."}, {"for": ["amorphous Co₂₀Fe₆₀B₂₀", "amorphous Co₆₉W₁₄P₁₇", "amorphous Ni₈₀P₂₀", "amorphous Pd₈₀Si₂₀", "amorphous Ru₇₂B₂₈", "amorphous Ru₈₀P₂₀"], "about": "Plane-wave PAW DFT, on paths that a learned potential proposed, in cells of 100 to 120 atoms that learned potentials quenched. The other methods are single points on them, and PBEsol's and RPBE's are scaled to their own volumes. This missed its check. In 16 scored cases in Pd–Cu–Si and Fe–Ni–B glasses, the main method's mean barrier was on average 58% from the measured activation energy of diffusion (as tabulated by Faupel et al., Rev. Mod. Phys., 2003), and too low in all, where our mark was 25%. So these single hops' barriers and rates shouldn't be taken for those of long-range diffusion. Changes between guests in one glass were off by a mean of 0.84 eV, or 95% of their measured size, and 29 of the 45 over 0.3 eV had the right sign. No solution energy was checked. Sites differ, so in nitrides and carbides a case's mean solution energy has a standard error of about 0.24 eV (34% of its typical size), and its mean barrier one of 0.23 eV (18%). In other hosts those are 0.16 eV (26%) and 0.18 eV (16%)."}, {"for": ["amorphous Hf₄₁Si₁₁N₄₈", "amorphous MoN", "amorphous Mo₃₆Si₁₈N₄₆", "amorphous NbN", "amorphous Ru₃₇Ta₃₇N₂₆", "amorphous Ru₄₆W₂₈N₂₆", "amorphous TaB₂", "amorphous TaC", "amorphous TaN", "amorphous Ta₂N", "amorphous Ta₃₆Si₁₄N₅₀", "amorphous Ta₃₉Al₁₄N₄₇", "amorphous Ta₄N", "amorphous Ta₄N₅", "amorphous Ta₄₀W₃₅Si₂₅", "amorphous Ta₅₀C₂₅N₂₅", "amorphous Ta₅₀N₃₂O₁₈", "amorphous Ta₅₀Si₂₀N₃₀", "amorphous Ta₇₅Si₂₅", "amorphous TiB₂", "amorphous TiN", "amorphous TiSi", "amorphous Ti₃₅Al₁₅N₅₀", "amorphous Ti₃₅Si₂₂N₄₃", "amorphous Ti₃₇Al₂₇C₃₆", "amorphous Ti₃₈B₂₅N₃₇", "amorphous Ti₄₂C₁₇N₄₁", "amorphous Ti₄₂Si₈N₅₀", "amorphous Ti₄₇N₃₃O₂₀", "amorphous VN", "amorphous WN", "amorphous WSi₂", "amorphous W₂C", "amorphous W₂N", "amorphous W₃₆Si₁₄N₅₀", "amorphous W₃₉Si₂₃N₃₈", "amorphous W₄N", "amorphous W₅₀Si₂₀N₃₀", "amorphous W₆₄B₂₀N₁₆", "amorphous ZrB₂", "amorphous Zr₄₁Si₁₁N₄₈"], "about": "Plane-wave PAW DFT, on paths that a learned potential proposed, in cells of 100 to 120 atoms that learned potentials quenched. The other methods are single points on them, and PBEsol's and RPBE's are scaled to their own volumes. This missed its check. It rests on three loose measurements of Cu's activation energy, with a mark of 25% on average. The last probably includes the energy of solution, and our mean top over the element is 58% under it. We found no value that we could use for amorphous Ta–N, Ta–Si–N, Ti–Si–N, W–N or a carbide. In 32 scored cases in metallic glasses the same barrier was on average 53% off, and too low in all. So these single hops' barriers and rates shouldn't be taken for those of long-range diffusion. No solution energy was checked. Sites differ, so in nitrides and carbides a case's mean solution energy has a standard error of about 0.24 eV (34% of its typical size), and its mean barrier one of 0.23 eV (18%). In other hosts those are 0.16 eV (26%) and 0.18 eV (16%)."}]}]}